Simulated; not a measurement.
{"formula": "MgPdPt2O6", "space_group": "Cmmm", "property": "point defect", "of": {"defect": "Fe on Mg's site"}, "method": {"name": "r²SCAN supercell at one k-point, searched from several starting structures in PBEsol, relaxed in VASP, given its energies by single points in our DFT code, corrected for its size, and set against HSE06's band edges", "program": "VASP 6.6.1 for the supercells' structures, with our DFT code for their energies, our DFT code for the band edges and the permittivity, and pydefect 0.10.1 for the correction", "known_error": "Twenty-nine levels of Ti to Cu, nearly all in tetrahedral semiconductors, were 0.2 eV from measured ones on average, but both in gaps of over 3.5 eV were 0.8 too high; formation energies were 0.5 eV off for Schottky and Frenkel pairs, nearly all in halides, and a like calculation of neutral oxygen vacancies was 0.8 eV off. All those tests but the oxygen vacancies' had VASP's energies for the supercells, and not our DFT code's. The cells weren't relaxed again in our DFT code, which would usually change the energies only slightly. A capture's relaxation and emission peak are more sensitive to that."}, "notes": ["Charges from +2 to −2 were calculated, in a supercell of 80 atoms whose images lie 9.5 Å apart. There, at one mean-value k-point, away from Γ, VASP relaxed 25 defect structures with PBEsol, and then, with r²SCAN, the best at each charge that the defect held. A relaxation stops, often at its first step in the second functional, once it is predicted to gain under 4 meV more in the first or 8 meV in the second, and that gain is counted. One that runs out of steps may have up to 50 meV left. The size correction (after Kumagai and Oba) uses a static permittivity of 11.5 to 13.6 by axis.", "Where Fe has a partly filled d or f shell, its levels are less sure, since r²SCAN misplaces such a shell."], "caution": "Some of these results are doubtful; see the notes after them.", "structure": {"cell": {"a": 7.079, "b": 9.92, "c": 3.17}, "sites": [["Mg", "2a", 0, 0, 0], ["Pd", "2b", 0.5, 0, 0], ["Pt", "4f", 0.25, 0.25, 0.5], ["O", "4j", 0, 0.1482, 0.5], ["O", "8p", 0.2125, 0.3723, 0]], "relaxed_in": "r²SCAN", "starting_structure": "a calculated one from the Open Quantum Materials Database"}, "values": {"host_band_gap_eV": 2.17, "stable_charges": [1, 0], "transition_levels": [{"charges": "+1/0", "above_valence_band_eV": 0.94, "below_conduction_band_eV": 1.23}], "formation_energy_with_fermi_level_at_valence_band_top_eV": {"+1": 0.17, "0": 1.11, "-2": 6.08}, "formation_energy_with_fermi_level_in_mid_gap_eV": 1.11, "growth_for_these_energies": {"chemical_potentials_from_elements_at_0_K_eV": {"Fe": -2.68, "Mg": -4.88}, "in_equilibrium_with": ["solid PdO from the Materials Project", "solid PdPt₃ from Alexandria", "solid MgFe₂O₄ from the Materials Project", "solid Mg₆PtO₈ from our own calculations"]}, "unpaired_electrons": {"+1": 5, "0": 4}, "capture_of_a_carrier": {"charge_before": 1, "captures": "electron", "zero_phonon_line_eV": 1.23, "relaxation_energy_eV": 0.14, "mean_phonon_energy_meV": null, "huang_rhys_factor": null, "classical_barrier_to_nonradiative_capture_eV": null, "emission_peak_if_radiative_eV": 1.09, "emission_width_at_300_K_eV": 0.2}}, "ground_state": {"method": "r²SCAN", "program": "our DFT code", "energy_above_hull_meV_per_atom": 0, "magnetic_order": "none"}, "notes_on_the_results": {"notes": ["Aligned by the mean electrostatic potential, HSE06's valence-band top lies 0.78 eV below r²SCAN's, and its conduction-band bottom 0.45 eV above r²SCAN's, whose gap is 0.94 eV with the supercell's settings. These values leave out spin–orbit coupling, which hardly changes the ground state's gap. Unless it is said below, a deep level stays put while those edges move, so its depth changes by that edge's shift.", "The formation energies and levels are from single points in our DFT code with r²SCAN, at the same k-point, on the structures that VASP relaxed: the perfect cell's and the defect's at charges of +2, +1, 0 and −2. The elements' energies are our DFT code's too, as the chemical potentials are. The structures, the spins, the orbitals that decide which states count and the relaxation that follows a capture are VASP's. So are r²SCAN's own gap and band edges above. Any other structure's energy is VASP's, plus the two codes' difference at the nearest of those charges.", "No negative state was found to be stable in the gap (though the crossing (0/−2) lies only 0.32 eV inside the conduction band).", "At a charge of 0, with four unpaired electrons and 92% of the atoms' spin on one Fe, it has 8 O at 2.13 to 2.40 Å, where Mg had 8 O at 2.16 to 2.40 Å. At a charge of +1, with five unpaired electrons and 84% of the atoms' spin on one Fe, it has 8 O at 2.10 to 2.38 Å, where Mg had 8 O at 2.16 to 2.40 Å.", "By these energies the crystal can't form from O₂ at 1000 K and 1 bar (−1.10 eV for O), so the growth that needs the least of that gas is taken, whether or not it is the best.", "At a charge of +1 the defect can capture an electron from the conduction-band bottom, which frees 1.23 eV. The atoms then move, by 0.6 amu^½ Å in mass-weighted distance, and give 0.14 eV to phonons, so the emission peaks at 1.09 eV. Of that relaxation, 0.06 eV is the correction for the cell's size, mostly for the ions' polarisation beyond it. The motion and its forces are only those within the cell. They relax too little within the cell for the phonons' energy to be told from noise, but by a classical estimate the band is 0.20 eV wide at half its height at 300 K. As it came, that energy is 61 meV, for a Huang–Rhys factor of 2.3, which is only for information. The two states' parabolas cross 2.1 eV up, which is the classical barrier to capture without light. Any error in HSE06's gap passes into these energies. This isn't the light of a transition within Fe's own d or f shells, which wasn't calculated. With so little relaxation the barrier can't be told from noise either. In our tests in GaN, this method's emission peaks were 0.15 to 0.9 eV too low.", "With the Fermi level at the valence-band top, the formation energy is 4.18 eV at a charge of +2. By these runs that charge is never stable, and in a larger cell the defect may not keep it.", "At a charge of −2, where it isn't stable, the last carriers may be the band's own, which only so small a cell holds near the defect. An electron that might trap itself beside it wasn't sought. Only the nearest neighbours are listed, so longer bonds may be left out.", "The remaining notes are on the crystal's structure and ground state.", "In our tests on compounds of Rh, Ir, Pd, Pt or Au with oxygen or a halogen, so narrow a gap in r²SCAN was typically 45 to 65% narrower than HSE06's, which may itself be too wide."]}, "run_times": {"this_property": ["Our DFT code, r²SCAN single point (10 atoms, 105 k-points): 7 s on 4 vCPUs (AMD EPYC).", "Our DFT code, HSE06 single point with band energies (10 atoms, 150 k-points, bands at 5 k-points): 94 s on 16 vCPUs (AMD EPYC).", "Our DFT code, r²SCAN single point with band energies (10 atoms, 150 k-points, bands at 4 k-points): 8 s on 4 vCPUs (AMD EPYC).", "Our DFT code, r²SCAN DFPT Γ-point phonons, permittivity and Born charges with their ground state (10 atoms, 240 k-points, further k-points of its own for the field's response): 43 s on 16 vCPUs (AMD EPYC).", "pydefect, finite-size charge corrections, 27 runs: 2 to 3 s each on 4 vCPUs, summing to 60 s.", "Our DFT code, r²SCAN single point, 5 runs (80 atoms, 1 k-point): from 36 s to 2.4 min (spin-polarised, charged cell) on 4 vCPUs (Intel Xeon), summing to 5.5 min.", "Its runs, timed or not, include those on the perfect crystal, and any on an element, but not those behind its hull of competing phases."]}}